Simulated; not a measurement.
{"formula": "FeNi4Zn5", "space_group": "P4/mmm", "property": "plasma frequency and Fermi velocity", "method": {"name": "r²SCAN", "program": "The DFT code and BoltzTraP2 26.3.1", "known_error": "In our tests on 28 metals, its plasma frequencies missed the measured ones by 13% in the median and were mostly too high, most of all in the magnets Fe and FeSn, at 1.7 and 2.6 times the measured."}, "notes": ["BoltzTraP2 interpolated the bands from 684 irreducible k-points. The sums over the Fermi surface are at 300 K, without spin–orbit coupling. The plasma frequency is Drude's, unscreened. All electrons are taken to have one mean free path λ, which isn't calculated. Correlations that make electrons heavier are left out.", "These are the figures of the magnetic order that is given, and can change much with that order.", "The remaining notes are on the crystal's structure and ground state.", "r²SCAN puts the magnetic metals Cr, Fe and Co too low in energy beside many of their compounds, so one that has been made can seem unstable, most of all where that element is among its competing phases.", "r²SCAN can give a metal moments that are too large, or that the real one lacks, and can choose the wrong order."], "caution": "The crystal's structure or ground state is in some doubt; see the notes after the results.", "structure": {"cell": {"a": 2.661, "c": 16.643}, "sites": [["Fe", "1a", 0, 0, 0], ["Ni", "2g", 0, 0, 0.2074], ["Ni", "2g", 0, 0, 0.4026], ["Zn", "1d", 0.5, 0.5, 0.5], ["Zn", "2h", 0.5, 0.5, 0.1097], ["Zn", "2h", 0.5, 0.5, 0.305]], "relaxed_in": "r²SCAN", "starting_structure": "a calculated one from the Alexandria database"}, "values": {"plasma_frequency_eV": 4.75, "rms_fermi_velocity_1e5_m_per_s": 5.48, "resistivity_times_mean_free_path_1e-16_ohm_m2": 12.7, "lowest_plasma_frequency_eV": 4.73, "highest_plasma_frequency_eV": 4.77, "resistivity_times_mean_free_path_along_best_axis_1e-16_ohm_m2": 12.5, "resistivity_times_mean_free_path_along_worst_axis_1e-16_ohm_m2": 13.3}, "ground_state": {"method": "r²SCAN", "program": "dft", "energy_above_hull_meV_per_atom": 26, "magnetic_order": "antiferromagnetic", "kind_of_order_is_decided_in_this_method": false}, "notes_on_the_results": {"notes": ["The plasma frequency is 4.73 eV in the ab plane and 4.77 along c, with a root mean square of 4.75. On their own k-mesh, these sums have 0.34 states per eV and atom at the Fermi level.", "The resistivity times λ is 12.5 × 10⁻¹⁶ Ω m² in the ab plane and 13.3 along c, with a harmonic mean of 12.7.", "The remaining notes are on the crystal's structure and ground state.", "The magnetic order is undecided, since the lowest states are too close to rank with confidence."]}, "run_times": {"this_property": ["r²SCAN single point with band energies, 8 runs (20 atoms, 338 k-points, spin-polarised): from 32 s (bands at 49 k-points) to 93 s (bands at 342 k-points) on 16 vCPUs (AMD EPYC), summing to 9.3 min.", "BoltzTraP2, band interpolation and Boltzmann transport, 4 runs (20 atoms, 50 bands): from 12 s (49 irreducible k-points) to 25 s (684 irreducible k-points) on 4 vCPUs (AMD EPYC), summing to 67 s.", "Together these used 2.6 vCPU-hours."]}}